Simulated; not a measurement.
{"formula": "YMn2Se4", "space_group": "Cmcm", "property": "orbital make-up of the electronic states", "method": {"name": "r²SCAN, with Löwdin's projections of the states", "program": "our DFT code", "known_error": "In our tests on 61 crystals, our DFT code and VASP agreed within 0.05 eV on a centre and 1 point on a share nine times in ten, but another choice of orbitals often changes a share by 10 to 60% of itself, and typically moves a centre by 0.1 eV, or by 0.3 for an early metal's d and 0.7 for a metal's p."}, "notes": ["Our DFT code projects the states on free atoms' orbitals, made orthogonal by Löwdin's method, and our own script averages over energy, so counts and shares are approximate.", "A shell's centre is the mean energy of the middle 80% of its filled states, over all its element's atoms, and its marks are the means around their 10% and 90% points. Its count includes its share of the bonds, so a formally empty shell has one too.", "Energies are from the Fermi level, and states are counted down to −12 eV, or −17 for Y 4d and Se 4p. A shell may have gaps between its marks, so its centre is a mean and needn't be a level. Weight in a distant band can pull a mark far out, and the centre too.", "Densities of states are of both spins, and are converged to about 5%, except beside narrow peaks and in dips. Those at the Fermi level are averaged over about 0.1 eV, so beside a steep edge they take in its tail.", "The rest of the states lies in shells that aren't named, such as most elements' outer s, or in no orbital, as between the atoms. Most metals' empty p shells aren't projected on, so their neighbours' counts and shares take in part of that weight.", "The d shell of Y is wide enough to take in part of the neighbours' states, so its weight in the filled states and at the Fermi level can be too high.", "These states are calculated without spin–orbit coupling, which would split Se 4p.", "The remaining notes are on the crystal's structure and ground state.", "Without a U, r²SCAN can turn an insulating sulfide or selenide with moments into a metal, as r²SCAN did GaV₄S₈ in our tests, though most such metals had no gap in HSE06 either.", "r²SCAN can give a metal moments that are too large, or that the real one lacks, and can choose the wrong order."], "values": {"filled_shells": {"Y 4d": {"electrons_per_atom": 1.8, "centre_eV": null, "lower_mark_eV": null, "upper_mark_eV": -1.2}, "Mn 3d": {"electrons_per_atom": 5.3, "centre_eV": -3.52, "lower_mark_eV": -4.7, "upper_mark_eV": -1.8}, "Se 4p": {"electrons_per_atom": 4.8, "centre_eV": -3.02, "lower_mark_eV": -5.0, "upper_mark_eV": -1.1}}, "states_at_the_fermi_level_per_eV_per_atom": 0.29, "mean_states_per_eV_per_atom_in_ranges_from_the_fermi_level": {"−1.5 to 0 eV": 0.42, "−0.3 to 0 eV": 0.26, "0 to 0.3 eV": 0.27, "0 to 1.5 eV": 0.13}, "shares_at_the_fermi_level_percent": {"Se 4p": 67, "Mn 3d": 23, "Y 4d": 5, "the rest": 5}, "states_at_the_fermi_level_per_eV_per_atom_of_its_element": {"Y 4d": 0.1, "Mn 3d": 0.24, "Se 4p": 0.34}}, "structure": {"cell": {"a": 3.865, "b": 12.644, "c": 12.604}, "sites": [["Y", "4c", 0, 0.1122, 0.25], ["Mn", "8f", 0, 0.3674, 0.066], ["Se", "4a", 0, 0, 0], ["Se", "4c", 0, 0.4483, 0.25], ["Se", "8f", 0, 0.2769, 0.6148]], "relaxed_in": "r²SCAN", "starting_structure": "a calculated one from the Alexandria database"}, "ground_state": {"method": "r²SCAN", "program": "our DFT code", "energy_above_hull_meV_per_atom": 34, "magnetic_order": "ferromagnetic"}, "notes_on_the_results": {"notes": ["Part of Y 4d lies far down, among the s bands, which pull its lower mark down to −12.2 eV, and can pull its centre too, which comes out at −3.84 eV, so neither is given as a value.", "Within 1.5 eV of the Fermi level the density of states, per eV and atom and averaged over about 0.1 eV, is highest (0.74) at the lower end of that range. Within 1.5 eV of the Fermi level it is lowest (0.049) at +0.80 eV."]}, "run_times": {"this_property": ["Our DFT code, r²SCAN single point with density of states (14 atoms, 300 k-points, 1,944-point k-mesh for the density of states, spin-polarised): 2.4 min on 16 vCPUs (AMD EPYC)."]}}